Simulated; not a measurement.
{"property": "core-level binding energies and their shifts (XPS)", "surface": "bare C54-TiSi₂(001)", "species": "MoO2Cl2 (dichlorodioxomolybdenum), after a reaction on the surface. It is split into ClMoO2 (bonded to the surface's Si and Ti) and Cl (bonded to the surface's Ti). Within the adsorbate 1 Mo–Cl bond opened.", "structure_from": "r²SCAN+rVV10 in our DFT code relaxed it, after a search with a learned potential. That search was for the whole adsorbate and met this product on the way, so other products may lie lower, and the barrier to it wasn't calculated. In that functional it lies at -5.64 eV from the clean slab and the free adsorbate.", "series": ["Core levels of the products of the adsorption of compounds of Mo on bare C54-TiSi₂(001), changing the ligands", "Core levels of the products of the adsorption of MoO2Cl2 on bare silicides and aluminides, changing the compound"], "slab": "The slab was cut from the bulk crystal, with 4 atomic layers. The lowest 2 are held at the bulk's places. Here its cell has 32 Ti, 64 Si, Mo, 2 O and 2 Cl in all, on 1.57 nm², which makes 0.64 of the added species per nm². This four-layer slab takes a slight (2×1) distortion, which is calculated and not a measured one. The clean face is metastable, as a rearranged form of a slab of 96 atoms lies about 1.1 eV lower in r²SCAN+rVV10.", "definition": "A binding energy is the energy that takes one electron out of that atom's core shell, with the other electrons relaxed and the nuclei held, as in the main line of an X-ray photoelectron spectrum (XPS). It counts from the Fermi level. For a shift from a gas, the clean face's work function is added. A shift is this line less the other, so that a positive one is a higher binding energy. Its initial-state part is the change in the depth of the shell's Kohn–Sham level without a hole, and its final-state part is the rest, which is negative where the hole is better screened. Satellites, multiplets and vibrations are left out.", "method": "Plane-wave PAW DFT in VASP 6.6.1, in r²SCAN, RPBE and PBEsol, all on that one structure, with a cutoff of 450 eV, real-space projectors, Gaussian smearing of 0.15 eV, a Γ-centred 3×3 mesh, and the Coulomb kernel cut off across the vacuum. The PAW files are Ti_sv, Si_GW, Mo_sv, O and Cl_GW. Each energy is the difference of two self-consistent total energies, with and without the hole (ΔSCF). The hole is spherical and has no spin, and the rest of the core is frozen. The runs have no spin. The electron goes to the Fermi level. Our own classical correction, for a charge and its mirror image with the calculated dipole, takes out the repulsion of the hole's periodic images. Charges are Bader's, from critic2, and count the hole's own. They're only a rough guide to a shift, since a hole makes its atom's basin swell, and the border between two atoms of one element moves easily. So a species' gain of Bader electrons overstates what the hole draws from the slab, most of all where its atom is bonded to the surface. A bond here is a distance within about 0.4 Å of the sum of two covalent radii.", "scale": "The calculation gives only differences, so each functional is made to match one measured line of each element, which no shift depends on: Mo 3d5/2 at 227.9 eV from the Fermi level in molybdenum (as given by the X-Ray Data Booklet); Cl 2p3/2 at 207.39 eV in HCl gas (as given by Beach, 1985); O 1s at 539.9 eV in H2O gas (as given by Ozaki et al., 2016); Ti 2p3/2 at 453.8 eV from the Fermi level in titanium (as given by the X-Ray Data Booklet); Si 2p3/2 at 107.1 eV in SiH4 gas (our estimate from the 107.3 eV that Ozaki et al., 2016 give for Si 2p, which we take for the doublet's centre).", "known_errors": "Our lab check was on faces of metals, clean and with atoms or small molecules. r²SCAN missed 19 measured shifts of the substrate's own top atoms by 0.07 eV on average, or 20% of their mean size (RPBE by 0.06 eV and PBEsol by 0.06 eV), and by 0.1 at most, and had the right sign in 15 of the 15 of 0.2 eV or more. It missed 34 binding energies by 0.20 eV on average, or 0.05% (RPBE by 0.26 eV and PBEsol by 0.27 eV), and by 0.7 at most. In a change of those from one species or surface to another it missed by 0.29 eV, or 23% of the changes' mean size. That met our own marks. It had no case like this one, with such a species on this sort of substrate, so these values' errors may be larger. A transition metal's own line in a compound is less sure: r²SCAN missed 6 measured shifts of Ti, Cr, Fe and Co between gases by 0.45 eV on average, or 18% (HSE06 by 0.30 eV). The scale of Mo and Ti is set in a metallic crystal, and carries over to other materials less well. On such scales r²SCAN's binding energies of gases were off from measurements by -0.1 to +0.1 eV for Sn, -1.2 to -0.3 eV for Ti, -1.1 to -0.3 eV for Cr, +0.3 to +0.4 eV for Fe and +0.2 to +0.9 eV for Co (at most 0.3%), and no other element was tested. A distance between such a line and another element's has that error too, and shifts between like compounds should be surer. On the molecules by which we chose the PAW files, r²SCAN's shifts differed on average from those of all-electron PySCF, whose whole core relaxes, by 0.17 eV for Mo (3%; 4 molecules; 0.04 eV in the final-state part alone), 0.09 eV for Cl (3%; 7 molecules; 0.03 eV in the final-state part alone), 0.03 eV for O (2%; 8 molecules; 0.05 eV in the final-state part alone), 0.09 eV for Ti (3%; 3 molecules; 0.10 eV in the final-state part alone) and 0.18 eV for Si (7%; 6 molecules; 0.11 eV in the final-state part alone). In tests on Al, Cu or Ru, a line moved by 0.02 eV on average and 0.07 at most with the holes twice as far apart, at the same coverage (6 holes, in PBEsol); by 0.01 eV on average and 0.02 at most with a finer k-mesh (6 holes, in PBEsol); by 0.04 eV on average and 0.14 at most with a cutoff of 600 eV and exact projectors (6 holes, in r²SCAN). At the top of a tall species the holes' distance moved one by 0.11 eV. No thicker slab of a metal was tested. No shift of a surface species from a free molecule was checked against measurements, and such a one also has the error of the face's vacuum level. The lines are for this coverage, and include the field of the species in the other cells. In three PBEsol tests outside metals, a quarter of the coverage moved a line by 0.14 to 0.37 eV, or 14 to 27% of the species' change to the vacuum level. A line also depends on its structure: bonds 0.02 Å shorter moved one molecule's Hf 4f by 0.22 eV.", "not_calculated": "The lines of 1 further sort of atom in or beside the species.", "substrate": {"about": "Its own lines are of a hole in a supercell of 108 atoms of the bulk crystal, at the slab's calculated lattice. The scales' crystals have lattices of their own, so even a pure metal's line can differ a little from the one that sets its scale.", "binding_energy_eV": {"Ti 2p3/2": {"r²SCAN": 453.35, "RPBE": 453.39, "PBEsol": 453.36}, "Si 2p3/2": {"r²SCAN": 98.97, "RPBE": 99.08, "PBEsol": 99.16}}, "clean_face's_work_function_eV": {"r²SCAN": 3.76, "RPBE": 3.66, "PBEsol": 3.84}, "work_function_with_the_species_in_r²SCAN_eV": 4.26}, "lines": [{"line": "Mo 3d5/2", "atom": "Mo1", "which_is": "Mo in ClMoO2, bonded to 2 O and Cl, and to 2 Si and Ti of the surface", "atoms_like_it_with_itself": 1, "bond_lengths_ang": {"O": [1.85, 1.97], "Cl": [2.42], "surface Si": [2.34, 2.54], "surface Ti": [3.13]}, "height_over_the_clean_face's_outermost_heavy_atom_ang": 1.8, "binding_energy_eV": {"r²SCAN": 228.61, "RPBE": 228.51, "PBEsol": 228.48}, "shifts": [{"from": "free MoO2Cl2's Mo bonded to 2 O and 2 Cl", "eV": {"r²SCAN": -7.24, "RPBE": -6.98, "PBEsol": -6.82}, "initial-state_part_in_r²SCAN_eV": -3.15, "final-state_part_in_r²SCAN_eV": -4.09}], "in_r²SCAN": {"bader_charge_without_and_with_the_hole_e": [1.03, 0.66], "species'_gain_of_bader_electrons_with_the_hole": 1.23, "correction_for_the_hole's_images_already_included_eV": 0.0}}, {"line": "Cl 2p3/2", "atom": "Cl2", "which_is": "Cl, bonded to Ti of the surface", "atoms_like_it_with_itself": 1, "bond_lengths_ang": {"surface Ti": [2.28]}, "height_over_the_clean_face's_outermost_heavy_atom_ang": 2.4, "binding_energy_eV": {"r²SCAN": 198.08, "RPBE": 198.09, "PBEsol": 198.13}, "shifts": [{"from": "free MoO2Cl2's Cl bonded to Mo", "eV": {"r²SCAN": -4.7, "RPBE": -4.67, "PBEsol": -4.6}, "initial-state_part_in_r²SCAN_eV": -2.25, "final-state_part_in_r²SCAN_eV": -2.45}], "in_r²SCAN": {"bader_charge_without_and_with_the_hole_e": [-0.65, -0.02], "species'_gain_of_bader_electrons_with_the_hole": 0.45, "correction_for_the_hole's_images_already_included_eV": -0.02}}, {"line": "O 1s", "atom": "O3", "which_is": "O in ClMoO2, bonded to Mo, and to Si and Ti of the surface", "atoms_like_it_with_itself": 1, "bond_lengths_ang": {"Mo": [1.97], "surface Si": [1.85], "surface Ti": [2.15]}, "height_over_the_clean_face's_outermost_heavy_atom_ang": 1.4, "binding_energy_eV": {"r²SCAN": 530.52, "RPBE": 530.51, "PBEsol": 530.71}, "shifts": [{"from": "free MoO2Cl2's O bonded to Mo", "eV": {"r²SCAN": -4.11, "RPBE": -4.08, "PBEsol": -3.91}, "initial-state_part_in_r²SCAN_eV": -1.35, "final-state_part_in_r²SCAN_eV": -2.76}], "in_r²SCAN": {"bader_charge_without_and_with_the_hole_e": [-1.31, -0.86], "species'_gain_of_bader_electrons_with_the_hole": 0.69, "correction_for_the_hole's_images_already_included_eV": 0.0}}, {"line": "Cl 2p3/2", "atom": "Cl4", "which_is": "Cl in ClMoO2, bonded to Mo, and to Ti of the surface", "atoms_like_it_with_itself": 1, "bond_lengths_ang": {"Mo": [2.42], "surface Ti": [2.48]}, "height_over_the_clean_face's_outermost_heavy_atom_ang": 2.5, "binding_energy_eV": {"r²SCAN": 199.18, "RPBE": 199.15, "PBEsol": 199.19}, "shifts": [{"from": "free MoO2Cl2's Cl bonded to Mo", "eV": {"r²SCAN": -3.61, "RPBE": -3.61, "PBEsol": -3.53}, "initial-state_part_in_r²SCAN_eV": -1.11, "final-state_part_in_r²SCAN_eV": -2.5}], "in_r²SCAN": {"bader_charge_without_and_with_the_hole_e": [-0.65, -0.07], "species'_gain_of_bader_electrons_with_the_hole": 0.63, "correction_for_the_hole's_images_already_included_eV": -0.01}}, {"line": "O 1s", "atom": "O5", "which_is": "O in ClMoO2, bonded to Mo, and to Ti of the surface", "atoms_like_it_with_itself": 1, "bond_lengths_ang": {"Mo": [1.85], "surface Ti": [1.9]}, "height_over_the_clean_face's_outermost_heavy_atom_ang": 2.0, "binding_energy_eV": {"r²SCAN": 530.05, "RPBE": 530.06, "PBEsol": 530.25}, "shifts": [{"from": "free MoO2Cl2's O bonded to Mo", "eV": {"r²SCAN": -4.58, "RPBE": -4.53, "PBEsol": -4.38}, "initial-state_part_in_r²SCAN_eV": -1.72, "final-state_part_in_r²SCAN_eV": -2.86}], "in_r²SCAN": {"bader_charge_without_and_with_the_hole_e": [-1.04, -0.71], "species'_gain_of_bader_electrons_with_the_hole": 0.83, "correction_for_the_hole's_images_already_included_eV": 0.0}}, {"line": "Ti 2p3/2", "atom": "Ti6", "which_is": "surface Ti bonded to 8 Si, and to Cl and Mo of the species", "atoms_like_it_with_itself": 1, "bond_lengths_ang": {"Si": "2.58 to 2.86", "species Cl": [2.48], "species Mo": [3.13]}, "height_over_the_clean_face's_outermost_heavy_atom_ang": 0.1, "binding_energy_eV": {"r²SCAN": 453.99, "RPBE": 453.97, "PBEsol": 453.94}, "shifts": [{"from": "the substrate's own line", "eV": {"r²SCAN": 0.64, "RPBE": 0.58, "PBEsol": 0.58}, "initial-state_part_in_r²SCAN_eV": 0.91, "final-state_part_in_r²SCAN_eV": -0.27}], "in_r²SCAN": {"bader_charge_without_and_with_the_hole_e": [1.33, 0.93], "correction_for_the_hole's_images_already_included_eV": 0.0}}, {"line": "Si 2p3/2", "atom": "Si7", "which_is": "surface Si bonded to 2 Si and 4 Ti, and to O and Mo of the species", "atoms_like_it_with_itself": 1, "bond_lengths_ang": {"Si": [2.42, 2.56], "Ti": [2.52, 2.53, 2.58, 3.08], "species O": [1.85], "species Mo": [2.34]}, "height_over_the_clean_face's_outermost_heavy_atom_ang": -0.2, "binding_energy_eV": {"r²SCAN": 99.58, "RPBE": 99.62, "PBEsol": 99.67}, "shifts": [{"from": "the substrate's own line", "eV": {"r²SCAN": 0.61, "RPBE": 0.54, "PBEsol": 0.51}, "initial-state_part_in_r²SCAN_eV": 0.44, "final-state_part_in_r²SCAN_eV": 0.17}], "in_r²SCAN": {"bader_charge_without_and_with_the_hole_e": [0.34, -0.46], "correction_for_the_hole's_images_already_included_eV": 0.0}}, {"line": "Ti 2p3/2", "atom": "Ti8", "which_is": "surface Ti bonded to 8 Si, and to O of the species", "atoms_like_it_with_itself": 2, "bond_lengths_ang": {"Si": "2.60 to 3.08", "species O": [1.9]}, "height_over_the_clean_face's_outermost_heavy_atom_ang": 0.1, "binding_energy_eV": {"r²SCAN": 454.21, "RPBE": 454.18, "PBEsol": 454.14}, "shifts": [{"from": "the substrate's own line", "eV": {"r²SCAN": 0.86, "RPBE": 0.79, "PBEsol": 0.78}, "initial-state_part_in_r²SCAN_eV": 1.04, "final-state_part_in_r²SCAN_eV": -0.18}], "in_r²SCAN": {"bader_charge_without_and_with_the_hole_e": [1.46, 1.05], "range_of_the_like_atoms'_initial-state_shifts_from_this_one_eV": [0.0, 0.08], "correction_for_the_hole's_images_already_included_eV": 0.0}}, {"line": "Ti 2p3/2", "atom": "Ti9", "which_is": "surface Ti bonded to 8 Si, and to Cl of the species", "atoms_like_it_with_itself": 1, "bond_lengths_ang": {"Si": "2.63 to 2.93", "species Cl": [2.28]}, "height_over_the_clean_face's_outermost_heavy_atom_ang": 0.1, "binding_energy_eV": {"r²SCAN": 454.3, "RPBE": 454.26, "PBEsol": 454.23}, "shifts": [{"from": "the substrate's own line", "eV": {"r²SCAN": 0.95, "RPBE": 0.87, "PBEsol": 0.87}, "initial-state_part_in_r²SCAN_eV": 1.2, "final-state_part_in_r²SCAN_eV": -0.25}], "in_r²SCAN": {"bader_charge_without_and_with_the_hole_e": [1.39, 0.98], "correction_for_the_hole's_images_already_included_eV": 0.0}}], "agreement_of_the_functionals": {"shifts_whose_sign_they_agree_on": 9, "shifts_whose_sign_they_disagree_on": 0, "their_mean_span": "0.15 eV, or 5% of the shifts' mean size"}, "clean_face's_top_atoms'_binding_energies_in_r²SCAN_eV": ["Si bonded to 2 Si and 4 Ti, 0.1 Å deep: 99.04", "Ti bonded to 8 Si, 0.1 Å deep: 453.74", "Ti bonded to 10 Si, 2.2 Å deep: 453.35", "Ti bonded to 10 Si, 2.1 Å deep: 453.68", "Si bonded to 2 Si and 5 Ti, 2.2 Å deep: 99.11"], "structure": {"about": "In Å, with z along the outward normal. The atoms with lines are numbered, and the rest of the species and the slab's nearest atoms follow.", "cell_ang": [[12.547, 0.0, 0.0], [-1.763, 12.492, 0.0], [0.0, 0.0, 19.0]], "atoms": ["Mo1 0.00 0.00 0.00", "Cl2 4.24 -1.09 0.55", "O3 -1.92 0.25 -0.40", "Cl4 0.21 -2.31 0.68", "O5 0.56 1.76 0.16", "Ti6 -0.06 -2.59 -1.77", "Si7 -1.17 -0.27 -2.00", "Ti8 0.82 2.05 -1.70", "Ti9 4.40 -1.05 -1.72", "Ti -3.57 0.48 -1.75", "Si -0.51 -1.41 -4.04", "Ti -1.43 1.28 -3.97", "Si 1.67 -0.40 -1.88", "Si -2.74 -2.29 -1.87", "Si 0.39 -3.96 -3.96", "Si 3.58 1.44 -1.94", "Si 1.25 0.79 -3.97", "Si 3.94 0.22 -4.01", "Si 5.26 -3.56 -1.91", "Si 0.35 3.38 -3.97", "Si 4.87 -2.36 -4.00", "Si -1.82 -4.67 -1.88", "Si 2.56 4.25 -1.91", "Si -0.07 4.73 -1.85", "Si 6.19 1.12 -1.91", "Si 0.78 -5.28 -1.84", "Si -1.90 2.80 -1.98", "Si 2.69 -3.34 -1.94", "Si -3.17 -0.87 -3.96", "Si 7.26 -1.65 -1.89", "Ti 2.15 -1.85 -3.94", "Ti 6.66 -0.30 -3.99", "Ti 3.08 2.85 -4.00"]}, "run_times": ["the ground state of a slab in VASP, in PBEsol and then RPBE and then r²SCAN (101 atoms): 1,866 s on 16 vCPUs (AMD EPYC).", "a core hole of a slab in VASP, in PBEsol and then RPBE and then r²SCAN, 9 runs (101 atoms): 2,021 to 4,413 s each on 16 vCPUs (AMD EPYC, Intel Xeon)."]}